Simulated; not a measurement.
{"formula": "Y2Ir5P2", "space_group": "P4/mmm", "property": "Mössbauer parameters", "of": {"nucleus": "193Ir"}, "method": {"name": "r²SCAN", "program": "dft", "known_error": "These runs use's own PAW data, which differ from the ground state's."}, "notes": ["Spin–orbit coupling is left out, which can move the gradients at and beside Ir. In our tests it moved some heavy elements' by next to nothing, and Bi's in Bi₂Se₃ by over half.", "Where the asymmetry is near 1, the signs and Vzz's axis say little."], "caution": "Some of these results are doubtful; see the notes after them.", "structure": {"cell": {"a": 4.081, "c": 8.71}, "sites": [["Y", "1a", 0, 0, 0], ["Y", "1b", 0, 0, 0.5], ["Ir", "1c", 0.5, 0.5, 0], ["Ir", "4i", 0, 0.5, 0.2398], ["P", "2h", 0.5, 0.5, 0.3641]], "relaxed_in": "r²SCAN", "starting_structure": "a calculated one from the Alexandria database"}, "values": {"sites": {"Ir1": {"isomer_shift_mm_per_s": -0.38, "quadrupole_splitting_mm_per_s": -0.98, "Vzz_1e21_V_per_m2": -6.36, "asymmetry": 0, "Vzz_axis": "along c (towards a neighbouring P)"}, "Ir2": {"isomer_shift_mm_per_s": -0.05, "quadrupole_splitting_mm_per_s": 0.35, "Vzz_1e21_V_per_m2": 2.03, "asymmetry": 0.91, "Vzz_axis": "along c"}}, "mean_isomer_shift_mm_per_s": -0.11}, "ground_state": {"method": "r²SCAN", "program": "dft", "energy_above_hull_meV_per_atom": 11, "magnetic_order": "none"}, "notes_on_the_results": {"notes": ["The parameters are for atoms at rest. Velocities are for the γ ray of 73 keV. The splitting has the sign of eQVzz, for the ground level's tabulated quadrupole moment Q of +751 mb (Stone, IAEA, INDC(NDS)-0833, 2021). A site's number counts its element's sites in the structure's order.", "At Ir2, a coarser mesh of k-points changes the quadrupole splitting by 0.02 mm/s.", "By Löwdin's projections in the DFT code, Ir1's d orbitals hold 8.08 electrons, and dxy + dx²−y² − (dxz + dyz)/2 − dz² is +0.06, with z along the axis of Vzz; Ir2's d orbitals hold 8.05 electrons, and dxy + dx²−y² − (dxz + dyz)/2 − dz² is −0.13, with z along the axis of Vzz. These counts move charge from anions to cations, so they compare only between sites with like neighbours, and to about 0.03 electron. A positive imbalance makes Vzz more positive, but uneven p orbitals, which aren't counted, often outweigh it.", "The isomer shift is against Ir metal, from the density at the nucleus by a straight line that is fitted to the measured shifts of 7 sites. So few sites make the known error itself unsure, and five of them are complex ions, which we calculated in salts of our own choice."]}, "run_times": {"this_property": ["r²SCAN single point with electric field gradients (9 atoms, 2,700 k-points): 60 s on 4 vCPUs (Intel Xeon).", "r²SCAN single point with electric field gradients on a coarser k-mesh as a check (9 atoms, 1,210 k-points): 34 s on 4 vCPUs (Intel Xeon).", "r²SCAN single point (9 atoms, 576 k-points): 21 s on 4 vCPUs (AMD EPYC).", "Together these used 7.7 vCPU-minutes."]}}